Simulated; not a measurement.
{"title": "Hydrogen transfer between ligands, on hydroxylated rutile SnO₂(110), with 4.7 terminal OH and 4.7 bridging OH per nm²: first Sn(NMe₂)₄ binds at O–H and loses NMe₂ as HNMe₂; and in this step one grafted NMe₂ takes a hydrogen from another and leaves as HNMe₂", "sort": "hydrogen transfer between ligands", "process": "Steps of this sort occur in a precursor's thermal decomposition, as in chemical vapour deposition. These molecules and this surface are one of many combinations that were calculated for comparison, and need not be a working process.", "equation": "O–Sn(NMe₂)₃* → O–Sn(NMe₂)(NMeCH₂)* + HNMe₂", "notation": "A star marks what is bound to the surface. The atoms before a grafted atom count the surface's hydrogens that its ligands have taken, and it may be bonded to more. NMe₂ is dimethylamido.", "surface": "hydroxylated rutile SnO₂(110), with 4.7 terminal OH and 4.7 bridging OH per nm², carrying the product of O–H* + Sn(NMe₂)₄ → O–Sn(NMe₂)₃* + HNMe₂. Its Sn atom is bonded to one O and one OH of the face's own", "molecules": ["Sn(NMe₂)₄, tetrakis(dimethylamido)tin (TDMASn)", "HNMe₂, dimethylamine"], "series": [{"series": "on several surfaces: first Sn(NMe₂)₄ binds at X–H and loses NMe₂ as HNMe₂; and in this step one grafted NMe₂ takes a hydrogen from another and leaves as HNMe₂", "what_changes": "the surface", "here": "hydroxylated rutile SnO₂(110), with 4.7 terminal OH and 4.7 bridging OH per nm²"}], "method": {"slab": "The slab was cut from the bulk crystal, with 4 trilayers, of which the lowest 2 are held. Water was split on it, at places that were sought with the learned potential PET-MAD and ranked in r²SCAN+rVV10. Its back has the same ending, which is held too. The cell has r²SCAN+rVV10's own lattice constants. Binding on this face changes with the number of layers. On the bare slab, split water is bound about 0.1 eV (6%) more weakly than with five or six. For this record DFT relaxed all but the 90 held atoms of the slab's 207 (Sn₄₉C₆H₄₁N₃O₁₀₈), in a periodic cell of 11.71 by 11.71 Å at 70° (1.29 nm²) that is 32.5 Å high.", "dft": "Plane-wave PAW DFT in our DFT code, with a cutoff of 540 eV (around which the plane waves fade out), the Γ point alone, Gaussian smearing of 0.01 eV and a dipole correction. Each gas is one molecule in a box, at the same cutoff. Structures were converged on r²SCAN+rVV10's own forces, to 0.03 eV/Å unless a doubt says otherwise, by our optimiser, in which a learned potential only chooses the next point. Each energy is then a single point with a search for lower electronic states, magnetic ones included. The values in HSE06-D3(BJ), rev-vdW-DF2 and RPBE are such single points on r²SCAN+rVV10's structures, and not those methods' own minima or saddles. RPBE has no dispersion term, so can put a state that dispersion binds, as it does a large adsorbed molecule, far too high.", "search": "Paths were searched with the potential PET-MAD (PET-MAD-S 1.6, learned from r²SCAN without spin), with D3(BJ) added. From 6 choices of reacting atoms it relaxed 336 poses with the bonds half made, tried to climb from 65 of them to saddles, and drove the bonds from 78 other starts, and found 3 paths, repeats included. A second learned potential made 146 further searches for saddles. 2 of the lowest paths were then tried in DFT. A path, or another reaction altogether, may exist.", "warnings": "The optimiser's points go through the program's interface for dynamics, which can warn of a trajectory's energy whenever the search jumps to an unrelated structure. A real change of electronic state at a given structure shows against its single point, and is then listed as a doubt."}, "known_errors": ["This sort of step hasn't been checked against measurements. Where 17 of our saddles' energies from the gas were set against experiments, mostly for small molecules on silicon and metals, r²SCAN+rVV10 was off by 0.38 eV on average (70% of their mean size), and too low in 16. On the same structures the error was 0.30 eV (55%) in rev-vdW-DF2, 0.28 eV (51%) in RPBE.", "In 97 random steps of this kind, searched with one potential, a second search with twice the tries found a path more than 0.1 eV lower, or one with no barrier, in 16, where barriers averaged 0.9 eV. Three slower ones hadn't ended, and neither search can find a mechanism that wasn't among its routes.", "On our structures, mostly of non-metals, VASP's single points repeated 133 of r²SCAN+rVV10's barriers to 0.008 eV on average (1% of their mean size), and 159 reaction energies to 0.012 eV (1%). A finer k-mesh moved such values by under 0.01 eV on average (under 1%), and by 0.17 eV at most.", "Energies are electronic ones, extrapolated to no smearing, with no zero-point, thermal or entropy terms and no spin–orbit coupling. They hold for this slab and coverage, and the slab's size wasn't varied for this case."], "doubts": ["Some of these results are doubtful; see the notes after them."], "reacting_bonds": {"where_the_product's_search_began": "from a CH₃ bonded to one N", "bonds_to_form": ["H202–N182", "Sn180–C199"], "bonds_to_break": ["C199–H202"], "bonds_free_to_break_or_stay": ["Sn180–N182"]}, "outcome": "No path for this step was found, so the barrier is unknown. One search ended thus: “What stays took another site.” The surface after the step is the product that the potential put first, relaxed by DFT. The lowest product found is another.", "values": [{"quantity": "barrier", "definition": "No path was found.", "eV": null}, {"quantity": "reaction energy, with further reactions", "definition": "The energy of the products apart less that of the surface before the step. It's negative where the step releases energy. It isn't that of the equation as written, since other bonds have changed too (in the surface after the step, H167–N191 formed).", "eV": null, "withheld_because": ["The surface after the step isn't the equation's product, since Sn180–C199 parted again as it relaxed."]}, {"quantity": "reaction energy to the lowest product found", "definition": "The same equation's energy, to the lowest product of a separate search over sites and conformers, which a learned potential proposed and DFT relaxed. No path to that product was calculated. This case's series take this value. Its route or site, before it relaxed: from a CH₃ bonded to one N. In it Sn180 is bonded to N200, O161, O173, C183 and N182; C183 is bonded to H188, H189, N182 and Sn180.", "eV": {"r²SCAN+rVV10": 2.02, "HSE06-D3(BJ)": 1.97, "rev-vdW-DF2": 1.76, "RPBE": 0.76}, "agreement": "The slab's 3 methods with dispersion agree on the sign, and span 0.26 eV, or 13% of r²SCAN+rVV10's value. RPBE, without dispersion, has the same sign as r²SCAN+rVV10."}], "states": {"about": "All of these are r²SCAN+rVV10's, unless a key names another method. An atom's number is its place in the cell, and a bonded neighbour is any atom within about 1.3 times the sum of the covalent radii, which at a saddle can be a mere contact. Energies count from the surface before the step, with any arriving gas far away. Stiff vibrations are the harmonic ones above 1300 cm⁻¹, of the atoms around the reacting bonds alone. A slab's gap and edges are those of the whole thin slab at its k-points, surface states and underside included, so they aren't the material's own. Where a molecule has no bound empty level, its LUMO is a state of its box. The dipole is the whole cell's, and is positive where its positive end is on top.", "in_order": [{"state": "the surface before the step", "is": "a minimum", "energy_eV": 0.0, "lengths_Å": {"H202–N182": 3.52, "Sn180–C199": 3.03, "C199–H202": 1.09, "Sn180–N182": 2.1}, "bonded_neighbours_Å": {"Sn180": "N200 2.03, N191 2.07, N182 2.10, O161 2.09, O173 2.22", "N182": "C183 1.46, C181 1.46, Sn180 2.10", "C199": "H202 1.09, H203 1.10, H204 1.10, N200 1.45", "H202": "C199 1.09"}, "bader_charges_e": {"Sn180": 2.29, "N182": -1.2, "C199": 0.4, "H202": 0.0}, "gap_eV": {"r²SCAN+rVV10": 0.05, "HSE06-D3(BJ)": 0.6}, "band_edges_from_the_vacuum_eV": {"HSE06-D3(BJ)": {"highest_filled": -5.28, "lowest_empty": -4.68}}, "dipole_e_Å": 0.39}, {"state": "the surface after the step", "is": "a minimum", "lengths_Å": {"Sn180–C199": 4.21}, "stiff_vibrations_per_cm": [1490, 1716, 3007, 3139, 3284], "bonded_neighbours_Å": {"Sn180": "O161 2.06, O173 2.14, N191 2.29", "C199": "H203 1.09, H204 1.10, N200 1.26"}, "bader_charges_e": {"Sn180": 1.36, "C199": 0.76}, "gap_eV": {"r²SCAN+rVV10": 2.15, "HSE06-D3(BJ)": 2.81}, "band_edges_from_the_vacuum_eV": {"r²SCAN+rVV10": {"highest_filled": -5.76, "lowest_empty": -3.61}, "HSE06-D3(BJ)": {"highest_filled": -6.19, "lowest_empty": -3.38}}, "dipole_e_Å": 1.11, "other_bonds_since_the_reactants": "H167–N191 formed, and O160–H167 and Sn180–N200 parted"}, {"state": "the leaving gas", "is": "a molecule of C₂H₇N", "lengths_Å": {"H202–N182": 1.01}, "bonded_neighbours_Å": {"N182": "H202 1.01, C181 1.45, C183 1.45", "H202": "N182 1.01"}, "bader_charges_e": {"N182": -1.03, "H202": 0.34}, "homo_lumo_gap_eV": {"r²SCAN+rVV10": 5.15, "HSE06-D3(BJ)": 5.61}}]}, "structures": {"about": "Positions in Å of the reacting groups and the atoms that hold them, with the vacuum along +z. The slab is periodic in its plane, so two bonded atoms may be printed a cell apart. The minima and saddles are r²SCAN+rVV10's.", "the surface before the step": "O161 4.11 10.94 19.82; O173 5.38 8.46 20.52; Sn180 4.73 10.23 21.69; C181 7.15 8.76 22.91; N182 6.70 10.05 22.37; C183 7.19 11.14 23.22; H184 6.78 8.58 23.93; H185 8.24 8.74 22.94; H186 6.83 7.95 22.26; H187 6.83 12.10 22.85; H188 8.29 11.15 23.19; H189 6.88 11.03 24.27; N191 4.19 12.01 22.60; C199 3.49 7.93 23.22; N200 3.20 9.10 22.41; H202 4.40 7.43 22.88; H203 2.67 7.20 23.14; H204 3.61 8.17 24.28", "the surface after the step": "O161 4.04 10.93 19.81; O173 5.61 8.36 20.59; Sn180 4.36 9.82 21.52; N191 6.12 11.19 22.01; C199 0.79 7.79 22.49; N200 0.54 8.98 22.13; H203 1.49 7.20 21.89; H204 0.33 7.33 23.37"}, "notes_on_the_results": {"doubts": ["The prepared surface is metastable. In r²SCAN+rVV10 the step before also gave a product 0.53 eV lower, in which a further proton or ligand had moved.", "The single point of the lowest product has a force of 0.10 eV/Å, where the run that made its structure had 0.02.", "By the surface after the step, H167–N191 formed, and O160–H167 parted too. The equation doesn't show that, and the energies include it."]}, "run_times": ["search for the lowest product with the learned potential PET-MAD and D3(BJ), 2 runs (207 to 217 atoms): 1,504 to 1,524 s each on 16 vCPUs (AMD EPYC).", "first guesses at the step's saddles with the learned potential PET-MAD and D3(BJ), 3 runs (207 to 217 atoms): 1,008 to 1,610 s each on 16 vCPUs (AMD EPYC).", "relaxations with a learned potential, and not DFT, 2 runs (197 to 207 atoms): 39 to 61 s each on one shared H100.", "checks of the proposed structures with the learned potential PET-MAD and D3(BJ), 3 runs (207 to 217 atoms): 78 to 675 s each on 8 vCPUs (AMD EPYC, Intel Xeon).", "r²SCAN+rVV10 relaxation in our DFT code, with the learned potential PET-MAD choosing the steps, 8 runs (180 to 207 atoms): 51 to 1,091 s each on 16 vCPUs (AMD EPYC, Intel Xeon).", "r²SCAN+rVV10 single point in our DFT code, with a search for lower electronic states, 8 runs (180 to 207 atoms): 71 to 440 s each on 16 vCPUs (AMD EPYC, Intel Xeon).", "r²SCAN+rVV10 relaxation of a molecule in our DFT code, with the learned potential PET-MAD choosing the steps (37 atoms): 37 s on 16 vCPUs (AMD EPYC).", "r²SCAN+rVV10 single point of a molecule in our DFT code, with a search for lower electronic states (37 atoms): 30 s on 16 vCPUs (AMD EPYC).", "search for the step's paths with the learned potential PET-MAD and D3(BJ), 2 runs (207 atoms): 15,790 to 29,444 s each on 16 vCPUs (AMD EPYC).", "searches for saddles and their ends with a learned potential, and not DFT, 5 runs (207 atoms): 39 to 533 s each on one shared H100.", "r²SCAN+rVV10 relaxation of a molecule in our DFT code, with the learned potential PET-MAD choosing the steps, 2 runs (10 atoms): 33 to 53 s each on 8 vCPUs (AMD EPYC, Intel Xeon).", "r²SCAN+rVV10 single point of a molecule in our DFT code, with a search for lower electronic states, 2 runs (10 atoms): 36 to 67 s each on 8 vCPUs (AMD EPYC, Intel Xeon).", "rev-vdW-DF2 single point in our DFT code, with a search for lower electronic states, 3 runs (197 to 207 atoms): 186 to 312 s each on 16 vCPUs (AMD EPYC, Intel Xeon).", "RPBE single point in our DFT code, with a search for lower electronic states, 3 runs (197 to 207 atoms): 145 to 324 s each on 16 vCPUs (AMD EPYC, Intel Xeon).", "HSE06-D3(BJ) single point in our DFT code, with a search for lower electronic states, 2 runs (197 atoms): 19 to 25 s each on one H100.", "rev-vdW-DF2 single point of a molecule in our DFT code, with a search for lower electronic states (10 atoms): 33 s on 8 vCPUs (AMD EPYC 9755).", "RPBE single point of a molecule in our DFT code, with a search for lower electronic states (10 atoms): 19 s on 8 vCPUs (AMD EPYC 9755).", "HSE06-D3(BJ) single point of a molecule in our DFT code, with a search for lower electronic states (10 atoms): 34 s on 8 vCPUs (AMD EPYC 9755).", "HSE06-D3(BJ) single point in our DFT code, with a search for lower electronic states (207 atoms): 26 s on one H200.", "r²SCAN+rVV10 force constants by finite differences in our DFT code, 2 runs (197 to 207 atoms): 860 to 2,876 s each on 16 vCPUs (AMD EPYC, Intel Xeon).", "r²SCAN+rVV10 force constants by finite differences in our DFT code (10 atoms): 260 s on 8 vCPUs (AMD EPYC 9755).", "turning groups about their bonds, with no energies: 4 s on 4 vCPUs (AMD EPYC).", "r²SCAN+rVV10 search for saddles and their ends in our DFT code, with the learned potential PET-MAD choosing the steps (207 atoms): 3,939 s on 16 vCPUs (AMD EPYC)."]}